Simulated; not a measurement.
{"formula": "SmBi2O4I", "space_group": "P4/mmm", "property": "band gap", "method": {"name": "HSE06, without phonons or spin–orbit coupling, but for the values that name the coupling", "program": "our DFT code", "known_error": "In our tests on 56 compounds of Tl, Pb or Bi, HSE06 without spin–orbit coupling missed the measured gap by 0.5 eV on average, and was usually too wide."}, "notes": ["Real 4f levels can lie within the gap, and absorb light below it.", "In our tests on 16 gaps under 4 eV, HSE06 with the coupling was 0.2 eV narrower than measured on average, and it can be 1 eV narrower in an ionic crystal.", "The remaining notes are on the crystal's structure and ground state.", "Sm is calculated as trivalent, with its 4f electrons held in the core, so their moment and levels are left out. Its PAW file is pslibrary's, regenerated with an added f projector that was set by agreement with VASP.", "The ground state's values with spin–orbit coupling are our DFT code's without it, plus the changes that VASP finds in r²SCAN, since our DFT code can't add it with our PAW files that hold 4f electrons in the core."], "caution": "The crystal's structure or ground state is in some doubt; see the notes after the results.", "structure": {"cell": {"a": 3.951, "c": 9.713}, "sites": [["Sm", "1a", 0, 0, 0], ["Bi", "2h", 0.5, 0.5, 0.2569], ["O", "4i", 0, 0.5, 0.1466], ["I", "1b", 0, 0, 0.5]], "relaxed_in": "r²SCAN", "starting_structure": "a measured one from the Crystallography Open Database"}, "values": {"band_gap_eV": 2.09, "gap_type": "indirect", "valence_top_at": "X", "conduction_bottom_at": "Γ", "least_direct_gap_eV": 2.57, "least_direct_gap_at": "Γ"}, "ground_state": {"method": "r²SCAN", "program": "our DFT code", "energy_above_hull_meV_per_atom": 0, "band_gap_eV": 1.69, "magnetic_order_without_4f_moments": "none"}, "notes_on_the_results": {"notes": ["The gap with spin–orbit coupling is HSE06's, less the 0.35 eV that the coupling takes from the gap in VASP's r²SCAN on this structure. That is only an estimate, and may be too wide, since VASP's band edges weren't searched for. The least direct gap with it is estimated in the same way. The coupling can't be added in our DFT code, since our PAW files with 4f electrons in the core are only scalar-relativistic.", "The remaining notes are on the crystal's structure and ground state.", "The ground state's band edges weren't searched for again with spin–orbit coupling, so its gap with that may be too wide."]}, "run_times": {"this_property": ["Our DFT code, HSE06 single point with band energies (8 atoms, 64 k-points, bands at 1 k-point): 23 s on 16 vCPUs (AMD EPYC)."]}}